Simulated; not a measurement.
{"formula": "CoAl2O4", "space_group": "P3m1", "property": "refractive index and optical absorption", "method": {"name": "r²SCAN+U by independent particles, moved to HSE06's gap, without excitons, local fields, phonons or spin–orbit coupling", "program": "dft", "known_error": "We have no test on magnets, and in our tests on 54 other crystals with direct gaps over 1.2 eV, it missed the refractive index measured below the gap by 3% on average."}, "notes": ["In a magnet one shift for all transitions is crude, and those within an ion's own shell, which colour many such crystals, are missing. Its magnetic order, with its orbitals, has less symmetry than the given structure, and so adds to any difference between polarisations. Domains, or warmth, would average that part out.", "The onsets share the error of HSE06's gap. In our tests on 44 magnetic insulators of 3d metals, HSE06 missed the measured gap, mostly an edge of absorption, by 0.7 eV on average, and was usually too wide.", "The remaining notes are on the crystal's structure and ground state.", "In our tests on oxides, the gap in r²SCAN with a U missed measured ones by 0.5 eV on average, and was about as often too wide as too narrow.", "r²SCAN+U can choose the wrong magnetic order, or give one to a crystal that really has none."], "values": {"refractive_index_at_long_wavelengths": 1.77, "electronic_permittivity": 3.14, "refractive_index_at_589_nm": 1.79, "birefringence_at_long_wavelengths": 0.002, "birefringence_at_589_nm": 0.002, "abbe_number": 57, "onset_of_direct_absorption_at_1_per_μm_eV": 4.79, "onset_above_band_gap_eV": 0.41, "onset_of_direct_absorption_at_10_per_μm_eV": 6.88, "direct_absorption_at_589_nm_per_μm": 0, "efficiency_of_an_ideal_solar_cell_0.5_μm_thick_by_direct_absorption_percent": 0.0}, "measured": ["Measured on CoAl2O4 (Fd-3m): refractive index 1.74 (298 K, blue light).", "Measured on CoAl2O4 (spinel, Fd-3m): refractive index 1.74 (at 589 nm)."], "structure": {"cell": {"a": 5.727, "c": 14.065}, "sites": [["Co", "1a", 0, 0, 0], ["Co", "1a", 0, 0, 0.2493], ["Co", "1a", 0, 0, 0.6234], ["Co", "1b", "1/3", "2/3", 0.3374], ["Co", "1b", "1/3", "2/3", 0.5817], ["Co", "1c", "2/3", "1/3", 0.9187], ["Al", "1b", "1/3", "2/3", 0.961], ["Al", "1c", "2/3", "1/3", 0.2927], ["Al", "1c", "2/3", "1/3", 0.6701], ["Al", "3d", 0.1684, 0.8316, 0.7937], ["Al", "3d", 0.5001, 0.4999, 0.1268], ["Al", "3d", 0.8353, 0.1647, 0.4577], ["O", "1a", 0, 0, 0.387], ["O", "1a", 0, 0, 0.8575], ["O", "1b", "1/3", "2/3", 0.1958], ["O", "1b", "1/3", "2/3", 0.7239], ["O", "1c", "2/3", "1/3", 0.0575], ["O", "1c", "2/3", "1/3", 0.5406], ["O", "3d", 0.154, 0.846, 0.5283], ["O", "3d", 0.1857, 0.8143, 0.0481], ["O", "3d", 0.4795, 0.5205, 0.8731], ["O", "3d", 0.522, 0.478, 0.381], ["O", "3d", 0.8135, 0.1865, 0.2042], ["O", "3d", 0.8352, 0.1648, 0.7192]], "relaxed_in": "r²SCAN+U (U = 2.3 eV on Co)", "starting_structure": "a calculated one from the Materials Project"}, "ground_state": {"method": "r²SCAN+U", "program": "dft", "energy_above_hull_meV_per_atom": 14, "magnetic_order": "ferrimagnetic"}, "notes_on_the_results": {"notes": ["Every transition is moved up by 1.17 eV, which makes the least direct gap 4.45 eV, as in HSE06. The band gap in HSE06 is 4.38 eV, and without a phonon or the flip of a spin nothing is absorbed between the two.", "The transition across r²SCAN+U's least direct gap, at L, is forbidden or nearly so: its Kane energy 2|p|²/m is under 0.01 eV. No transition at that point up to 3.0 eV higher has a mean Kane energy of 1 eV.", "Direct absorption that is under 1 per μm, but can still matter in a thick piece, begins at the least direct gap of 4.45 eV.", "Some polarisation reaches 1 per μm at 4.78 eV, and at 5.11 eV all of them do, a spread of 0.33 eV. By axis, it is first reached at 4.79 eV across c and 5.11 eV along c. In between, the strongest absorption falls back to 1.3 per μm, at 4.96 eV.", "Up to 11 eV, the mean ε₂, smoothed by 0.1 eV, has peaks of 0.52 at 5.6 eV and 1.9 at 8.2 eV.", "The remaining notes are on the crystal's structure and ground state.", "The crystal lies 14 meV per atom above another structure of this formula, one from the Materials Project in space group Fd-3m."]}, "run_times": {"this_property": ["HSE06 single point with band energies (42 atoms, 16 k-points, bands at 3 k-points, spin-polarised): 2.8 min on 16 vCPUs (AMD EPYC).", "r²SCAN+U single point with independent-particle optics (42 atoms, 120 k-points, 60-point k-mesh for the optics, 270 bands, k·p interpolation between the k-points, spin-polarised): 2.9 min on 16 vCPUs (AMD EPYC).", "r²SCAN+U single point with independent-particle optics (42 atoms, 120 k-points, 1 k-point for the optics, 89 empty bands, spin-polarised): 5.6 min on 16 vCPUs (Intel Xeon).", "Together these used 3.0 vCPU-hours."]}}